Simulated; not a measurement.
{"formula": "Rh6PtGa", "space_group": "C2/m", "property": "relaxed structure and formation energy", "method": {"name": "r²SCAN", "program": "dft", "known_error": "On alloys and other crystals with few anions or none in our tests, it missed measured formation enthalpies by 0.05 eV per atom and volumes by 1.5% on average. Its competing phases and elements may have used any of our builds. Put on one zero, their energies agreed within 0.13 meV per atom in nine of ten, but about one magnetic run in fifty ended in another state."}, "notes": ["A learned potential took the relaxation's first steps, and DFT finished it. No distortion of lower symmetry was looked for, except any that an order of spins or orbitals brings, so the crystal may be unstable against one.", "The values with spin–orbit coupling rest on a further run, with no atom moved. All the others leave it out.", "The hull is built from a list of measured and predicted phases of these elements, in the same method. Most of those were relaxed by a learned potential and then loosely by DFT, which in a few left the potential's cell as it was.", "In our tests the cohesive energies of 22 transition metals missed by 0.4 eV per atom on average, and a compound carries its elements' errors in proportion.", "The states at the Fermi level are averaged over about 0.1 eV.", "A label such as Rh1 counts that element's sites, in the structure's order.", "The formation energy is relative to fcc Rh, fcc Pt and α-Ga.", "Our list of phases has no other structure of this formula, so none was compared."], "structure": {"cell": {"a": 8.518, "b": 3.836, "c": 7.653, "beta": 116.92}, "sites": [["Rh", "4i", 0.2461, 0, 0.8685], ["Rh", "4i", 0.2512, 0, 0.3784], ["Rh", "4i", 0.4998, 0, 0.2521], ["Pt", "2a", 0, 0, 0], ["Ga", "2c", 0, 0, 0.5]], "relaxed_in": "r²SCAN", "before_relaxation": {"source": "a calculated one from the Alexandria database", "space_group": "C2/m", "cell": {"a": 8.604, "b": 3.875, "c": 7.735, "beta": 116.96}, "sites": [["Rh", "4i", 0.2461, 0, 0.869], ["Rh", "4i", 0.2509, 0, 0.378], ["Rh", "4i", 0.4997, 0, 0.2515], ["Pt", "2a", 0, 0, 0], ["Ga", "2c", 0, 0, 0.5]]}}, "values": {"formation_energy_eV_per_atom": -0.18, "energy_above_hull_meV_per_atom": 25, "cohesive_energy_eV_per_atom": 5.33, "band_gap_eV": 0.0, "states_at_fermi_level_per_eV_per_atom": 1.16, "unenhanced_sommerfeld_coefficient_mJ_per_K2_per_mol_of_atoms": 2.73, "density_g_per_cm3": 13.14, "volume_Å3_per_atom": 13.93, "magnetic_order": "none", "formation_energy_with_spin_orbit_eV_per_atom": -0.182, "band_gap_with_spin_orbit_eV": 0.0, "states_at_fermi_level_with_spin_orbit_per_eV_per_atom": 1.16, "dimensions_of_bonding": 3, "is_polar": false, "nearest_neighbours_Å": {"Rh–Ga": 2.64, "Rh–Rh": 2.66, "Rh–Pt": 2.7}, "neighbours": {"Rh1": "1 Ga at 2.64 Å, 8 Rh at 2.68 to 2.76 Å and 3 Pt (1 at 2.70 and 2 at 2.72 Å) [cuboctahedron]", "Rh2": "8 Rh at 2.66 to 2.71 Å, 3 Ga at 2.69 Å and 1 Pt at 2.71 Å [cuboctahedron]", "Rh3": "8 Rh at 2.66 to 2.75 Å, 2 Ga at 2.70 Å and 2 Pt at 2.72 Å [cuboctahedron]", "Pt": "12 Rh (2 at 2.70, 2 at 2.71 and 8 at 2.72 Å) [cuboctahedron]", "Ga": "12 Rh (2 at 2.64, 6 at 2.69 and 4 at 2.70 Å) [cuboctahedron]"}, "shortest_distances_of_other_pairs_Å": {"Pt–Ga": 3.83, "Pt–Pt": 3.84, "Ga–Ga": 3.84}, "lowest_mixture_of_other_formulas": [{"formula": "Rh", "share_of_atoms": 0.625}, {"formula": "RhPtGa", "space_group": "Pnma", "share_of_atoms": 0.375, "formation_energy_eV_per_atom": -0.548, "structure_is_by_analogy": true}], "energy_above_that_mixture_meV_per_atom": 25}, "notes_on_the_results": {"notes": ["No lower state came from starting with parallel or opposed spins."]}, "run_times": {"relaxation_and_ground_state": ["The learned potential PET-MAD, first guess at the structure, which DFT may not use (8 atoms): 12 s on 4 vCPUs (AMD EPYC).", "r²SCAN single point, 17 runs (8 atoms): from 11 s (288 k-points, light settings) to 31 s (288 k-points, spin-polarised, light settings) on 4 vCPUs (AMD EPYC), summing to 5.8 min.", "r²SCAN single point, 3 runs: from 12 s (8 atoms, 882 k-points) to 18 s (16 atoms, 144 k-points, spin-polarised, light settings) on 16 vCPUs (AMD EPYC), summing to 48 s.", "r²SCAN relaxation (8 atoms, 400 k-points, 4 steps): 10 s on 16 vCPUs (AMD EPYC).", "r²SCAN single point with band energies (8 atoms, 400 k-points, bands at 546 k-points): 14 s on 16 vCPUs (AMD EPYC).", "r²SCAN single point with density of states (8 atoms, 192 k-points, 1,536-point k-mesh for the density of states): 10 s on 16 vCPUs (AMD EPYC).", "r²SCAN+SOC single point with density of states (8 atoms, 192 k-points, 1,536-point k-mesh for the density of states): 40 s on 16 vCPUs (AMD EPYC).", "Together these used 56 vCPU-minutes."]}}